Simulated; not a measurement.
{"formula": "La2Au2Al", "space_group": "C2/m", "property": "core-level shift in X-ray photoemission", "of": {"line": "Al 2p", "reference": "aluminium, in space group 225"}, "method": {"name": "r²SCAN without spin–orbit coupling, with a core electron lifted to the Fermi level on one atom in a supercell of 50 atoms, and the valence electrons relaxed (ΔSCF). Our own script subtracts the reference crystal's result", "program": "VASP 6.6.1", "known_error": "Our only tests on magnets were ten lines of Fe, Co, Ni, NiO, Co₃Sn₂S₂, CuBi₂O₄ and VN (to which r²SCAN gives moments), of which divalent Cu's lay 1.5 eV below the measured one, and the others from 0.7 below to 0.4 above, while in ionic oxides without moments most lines were about 1 eV too high."}, "notes": ["A positive shift is a higher binding energy than the reference's. The initial-state part is from the level's depth in the ground state, and the screening part is positive where the hole is screened less well than in the reference. Satellites, vibrations and surfaces are left out.", "The level's depth is from the crystal's own cell, and the screening part from two runs of the supercell with the same settings, with the hole and without. There the hole's atom is a species of its own, and the others may have softer PAW files.", "The reference was calculated at its measured structure."], "caution": "The crystal's structure or ground state is in some doubt; see the notes after the results.", "structure": {"cell": {"a": 11.356, "b": 4.475, "c": 11.335, "beta": 118.71}, "sites": [["La", "4i", 0.0015, 0, 0.3365], ["La", "4i", 0.1889, 0, 0.108], ["Au", "4i", 0.3485, 0, 0.4318], ["Au", "4i", 0.4858, 0, 0.1237], ["Al", "4i", 0.279, 0, 0.6375]], "relaxed_in": "r²SCAN", "starting_structure": "a calculated one from the Alexandria database"}, "values": {"binding_energy_from_the_fermi_level_eV": 72.0, "binding_energy_shift_eV": -0.7, "initial_state_part_eV": -0.59, "screening_part_eV": -0.11, "counted_from": "the Fermi level", "reference_counted_from": "the Fermi level"}, "ground_state": {"method": "r²SCAN", "program": "our DFT code", "energy_above_hull_meV_per_atom": 52, "magnetic_order": "ferromagnetic", "kind_of_order_is_decided_in_this_method": false}, "notes_on_the_results": {"notes": ["The spins were started in the crystal's ferromagnetic order. The reference, aluminium, is calculated with no moments allowed, so any shift includes what the moments themselves do.", "The remaining notes are on the crystal's structure and ground state.", "The magnetic order is undecided, since the lowest states are too close to rank with confidence. DFT often gives a metal weak moments that the real one lacks, so this one's may not be real."]}, "run_times": {"this_property": ["VASP, r²SCAN ground state with its core levels, 2 runs: 12 s (1 atom, 23×23×23 k-mesh) and 2.5 h (10 atoms, 450 k-points, spin-polarised) on 16 vCPUs (AMD EPYC).", "VASP, r²SCAN ΔSCF core-level binding energy from a ground state and a core-hole run, 2 runs: 77 s (27 atoms, 4×4×4 k-mesh) and 1.7 h (50 atoms, 3×3×3 k-mesh, spin-polarised) on 16 vCPUs (AMD EPYC).", "Together these used 68 vCPU-hours.", "Its runs, timed or not, include those on its reference."]}}